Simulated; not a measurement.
{"material": "amorphous SiO₂/largely crystalline HfO₂ with an oxide layer of 50% La and 50% Nb", "family": "dipole layers between amorphous silica and largely crystalline hafnia", "design": {"dopant": "La", "codopant": "Nb", "share": 50}, "added_cations_1e14_per_cm2": {"La": 3.63, "Nb": 3.63}, "method": "Learned potentials made this structure. NEP89 quenched the two films, and PET-MAD relaxed them, and then, with every mass set to 25 u, melted the middle of the stack at 5000 K, held it at 3200 K for 4.5 ps, cooled it to 1400 K in 9 ps and then to 100 K, and relaxed it. r²SCAN at 500 eV (PAW, Γ point, dipole correction) then relaxed it for up to 12 steps, towards 0.12 eV/Å. Atoms tagged 0 stayed where the potentials put them, and those tagged 2 moved as one body. The undoped stacks' and crystalline oxides' values were calculated beforehand in the DFT code, with the same PAW files. A threshold shift is the vacuum step of a blank, which is the same stack with a layer of HfO₂, less this stack's.", "check_against_measurements": "This method missed its check: for six elements, differences between mean shifts were 0.32 V off, where 0.25 was allowed and predicting no change gives 0.44. That supports a large change's direction, and not its size. The other quantities are unchecked. No measured shift was compared for Nb.", "limits": "There is no silicon channel, gate metal or fixed charge, and the layer was put at the interface by hand. The potentials have no explicit long-range electrostatics. PET-MAD's energies favour large dipoles more than r²SCAN's do, so it probably exaggerates differences between layers. The slab's free faces can set its gap. The melt's height is fixed by an assumed volume for each oxide, which the added thickness mostly repeats.", "note": "This is one small glass. Its step scatters from glass to glass by 0.6 to 1.2 V, depending on the layer, so only the mean of many is a prediction. A state's shares are as the DFT code divides it among the atoms, and another division would give other shares.", "zero_of_the_shifts": "The blank only adds HfO₂ to HfO₂, which should shift nothing, yet its vacuum step lies 0.26 ± 0.05 V from that of the stack with no layer, for an unknown cause. So the zero of these shifts is unsure by about that much, and those from the blank were mostly more negative than the measured ones.", "threshold_shift_of_all_cells_V": {"mean": -0.347, "standard_error": 0.067, "cells": 127, "mean_from_the_stack_with_no_layer": -0.077}, "r2SCAN": {"vacuum_step_hafnia_less_silica_eV": -1.114, "slab_gap_eV": 3.82, "highest_filled_state_shares": {"O": 0.95, "Si": 0.0, "Hf": 0.04, "La": 0.01, "Nb": 0.0}, "lowest_empty_state_shares": {"O": 0.32, "Si": 0.0, "Hf": 0.1, "La": 0.03, "Nb": 0.55}, "threshold_shift_V": -0.478, "largest_force_left_eV_per_angstrom": 0.088, "dopants": {"La": {"effective_coordination_number": 5.39, "oxygen_bond_angstrom": 2.435, "share_of_its_oxygens_on_Si": 0.19, "share_of_its_oxygens_on_Hf": 0.62}, "Nb": {"effective_coordination_number": 4.35, "oxygen_bond_angstrom": 1.892, "share_of_its_oxygens_on_Si": 0.06, "share_of_its_oxygens_on_Hf": 0.65}}, "Si_O_Si_bridges": 47, "oxygens_on_one_Si": 3, "O_O_bonds": 0}, "structure_from_the_learned_potentials": {"cell_angstrom": [10.5, 10.5, 30.0], "elements": "O O O Si O O Si O O Si Si Si O O Si Si O Si O Si O Si Si Si O O Si O Si O O O Si Si O O Si O O Si O O Si O O O O O O O O O O Si O Si Si O O Si O O O O O O O O Si O O O O O O O Hf Hf Hf Hf Hf Hf O Hf O Hf O O O O Hf O Hf O O O Hf O O Hf O O O O O O Hf Hf O O O O Hf Hf O O O O O O O O O O Hf O O O O O Hf Hf Hf Hf O Hf O Hf O O O O O Hf O O La O O Nb Nb O O O O Nb O La O O La O La O O O O Nb", "tags": "100100001000001110111101111100100010100001000010111100110001100001110101211222212111111212221122221122111111212121212111212221212211222212121221111111111111111111111111", "positions_angstrom": [[4.717, 5.392, 19.406], [1.394, 6.51, 7.614], [8.62, 4.161, 5.357], [0.504, 6.473, 11.103], [8.257, 10.079, 8.896], [5.277, 7.773, 5.828], [3.845, 8.242, 6.396], [9.301, 0.424, 6.795], [4.942, 5.232, 14.551], [4.896, 7.31, 9.107], [1.675, 0.043, 8.982], [8.517, 4.153, 8.485], [9.757, 8.275, 7.528], [2.667, 0.768, 7.945], [8.44, 10.217, 10.507], [7.007, 2.406, 11.238], [7.83, 5.638, 13.328], [6.628, 7.547, 6.682], [4.215, 6.024, 9.867], [2.51, 0.118, 12.069], [4.002, 2.178, 10.056], [6.464, 7.96, 11.404], [4.367, 3.67, 6.399], [4.17, 8.137, 13.13], [1.143, 10.249, 12.861], [9.774, 5.731, 11.881], [8.177, 5.266, 11.523], [7.496, 9.188, 11.355], [2.022, 5.938, 6.232], [6.277, 7.185, 8.249], [8.016, 1.139, 11.174], [3.202, 4.806, 6.265], [3.911, 0.792, 6.935], [8.727, 9.536, 7.446], [6.515, 2.642, 9.705], [3.847, 7.892, 8.0], [0.097, 9.118, 12.308], [3.892, 2.138, 5.977], [4.679, 3.568, 7.989], [0.535, 7.675, 8.335], [0.061, 2.708, 6.525], [7.656, 3.711, 11.917], [7.195, 4.681, 6.027], [7.486, 8.92, 6.615], [1.434, 8.998, 8.578], [0.747, 5.16, 5.515], [5.82, 8.164, 12.925], [3.81, 9.864, 6.154], [10.473, 6.998, 9.681], [3.058, 1.615, 12.421], [5.276, 8.285, 10.348], [1.826, 5.543, 10.975], [7.202, 4.192, 7.565], [10.064, 4.243, 6.176], [7.113, 6.525, 11.177], [3.421, 5.622, 11.243], [5.148, 2.332, 8.917], [7.341, 6.294, 5.966], [0.371, 0.977, 8.781], [4.12, 2.551, 11.625], [2.245, 0.036, 10.484], [2.702, 7.331, 5.642], [9.688, 4.899, 7.628], [8.979, 2.593, 8.601], [5.714, 4.137, 5.549], [0.978, 7.815, 11.891], [5.629, 2.099, 12.084], [8.416, 4.872, 9.901], [9.943, 1.676, 7.65], [3.694, 6.758, 12.394], [5.21, 1.019, 7.931], [1.441, 6.084, 14.501], [10.003, 0.84, 24.643], [10.278, 7.175, 20.421], [10.181, 2.069, 20.741], [1.254, 3.234, 22.627], [3.006, 4.651, 23.109], [1.254, 1.988, 24.215], [8.259, 7.233, 24.218], [2.928, 5.465, 18.534], [6.506, 4.652, 23.108], [8.314, 3.14, 20.529], [3.25, 0.653, 17.311], [10.006, 0.66, 19.331], [8.756, 0.953, 14.581], [3.213, 0.583, 19.448], [4.428, 9.252, 18.509], [8.265, 8.482, 22.636], [6.054, 2.084, 17.298], [1.255, 5.761, 22.828], [10.006, 9.897, 23.121], [1.257, 8.483, 22.635], [1.353, 3.211, 20.439], [10.023, 9.749, 21.014], [10.009, 8.529, 24.598], [3.005, 8.531, 24.591], [8.255, 1.986, 24.213], [3.003, 3.284, 24.584], [3.448, 7.006, 17.079], [2.377, 2.537, 17.0], [10.004, 3.282, 24.589], [4.754, 0.513, 22.825], [8.864, 9.339, 18.716], [1.579, 8.97, 16.39], [6.647, 9.193, 20.658], [3.84, 8.036, 14.716], [8.485, 8.35, 20.494], [3.193, 5.99, 15.305], [4.757, 5.765, 22.82], [8.704, 4.107, 18.773], [6.502, 3.282, 24.579], [2.931, 4.517, 21.037], [3.003, 9.899, 23.117], [3.521, 9.102, 16.647], [3.01, 6.088, 24.637], [6.499, 3.984, 20.94], [8.257, 0.509, 22.829], [9.88, 4.565, 20.982], [1.006, 9.632, 18.911], [2.88, 1.954, 20.88], [3.004, 0.843, 24.64], [10.252, 6.662, 17.599], [1.253, 0.511, 22.83], [4.752, 3.239, 22.625], [6.504, 9.9, 23.117], [8.023, 1.312, 19.814], [6.506, 6.089, 24.636], [9.002, 8.51, 15.912], [8.261, 3.234, 22.627], [8.257, 5.762, 22.825], [10.349, 8.618, 17.326], [4.576, 3.394, 20.396], [4.753, 1.989, 24.209], [4.758, 7.235, 24.215], [10.006, 6.087, 24.641], [10.006, 4.649, 23.113], [5.024, 1.409, 19.724], [1.257, 7.234, 24.219], [3.684, 2.446, 15.448], [6.508, 8.531, 24.589], [3.0, 9.643, 20.921], [4.756, 8.487, 22.633], [6.502, 0.842, 24.637], [1.322, 8.452, 20.533], [9.256, 1.21, 17.434], [3.896, 4.16, 11.795], [9.76, 6.245, 14.799], [9.507, 8.571, 13.339], [3.318, 3.326, 18.686], [6.769, 4.765, 14.648], [9.652, 5.641, 19.202], [7.306, 5.802, 15.956], [9.928, 9.802, 10.971], [1.289, 1.745, 18.779], [1.027, 4.758, 19.038], [9.468, 2.14, 15.791], [7.997, 6.638, 19.59], [6.585, 0.129, 18.535], [6.483, 2.786, 14.689], [0.808, 2.226, 15.772], [4.83, 7.608, 20.307], [5.457, 10.268, 15.689], [7.697, 9.485, 14.366], [2.56, 7.131, 19.741], [3.623, 9.52, 12.512], [8.95, 3.869, 15.341], [2.592, 4.6, 16.633], [5.344, 1.708, 15.708]]}, "structure_after_r2SCAN": {"cell_angstrom": [10.5, 10.5, 30.0], "elements": "O O O Si O O Si O O Si Si Si O O Si Si O Si O Si O Si Si Si O O Si O Si O O O Si Si O O Si O O Si O O Si O O O O O O O O O O Si O Si Si O O Si O O O O O O O O Si O O O O O O O Hf Hf Hf Hf Hf Hf O Hf O Hf O O O O Hf O Hf O O O Hf O O Hf O O O O O O Hf Hf O O O O Hf Hf O O O O O O O O O O Hf O O O O O Hf Hf Hf Hf O Hf O Hf O O O O O Hf O O La O O Nb Nb O O O O Nb O La O O La O La O O O O Nb", "tags": "100100001000001110111101111100100010100001000010111100110001100001110101211222212111111212221122221122111111212121212111212221212211222212121221111111111111111111111111", "positions_angstrom": [[4.721, 5.371, 19.31], [1.394, 6.51, 7.614], [8.62, 4.161, 5.357], [0.538, 6.461, 11.078], [8.257, 10.079, 8.896], [5.277, 7.773, 5.828], [3.845, 8.242, 6.396], [9.301, 0.424, 6.795], [5.024, 5.206, 14.549], [4.896, 7.31, 9.107], [1.675, 0.043, 8.982], [8.517, 4.153, 8.485], [9.757, 8.275, 7.528], [2.667, 0.768, 7.945], [8.46, 10.244, 10.5], [7.025, 2.423, 11.22], [7.86, 5.683, 13.267], [6.628, 7.547, 6.682], [4.249, 6.012, 9.861], [2.526, 0.107, 12.057], [4.007, 2.167, 10.053], [6.49, 7.992, 11.373], [4.367, 3.67, 6.399], [4.194, 8.125, 13.086], [1.162, 10.226, 12.846], [9.815, 5.71, 11.852], [8.192, 5.293, 11.515], [7.49, 9.248, 11.353], [2.022, 5.938, 6.232], [6.277, 7.185, 8.249], [8.067, 1.184, 11.138], [3.202, 4.806, 6.265], [3.911, 0.792, 6.935], [8.727, 9.536, 7.446], [6.518, 2.654, 9.691], [3.847, 7.892, 8.0], [0.125, 9.102, 12.266], [3.892, 2.138, 5.977], [4.679, 3.568, 7.989], [0.535, 7.675, 8.335], [0.061, 2.708, 6.525], [7.649, 3.737, 11.902], [7.195, 4.681, 6.027], [7.486, 8.92, 6.615], [1.434, 8.998, 8.578], [0.747, 5.16, 5.515], [5.84, 8.162, 12.89], [3.81, 9.864, 6.154], [10.475, 6.982, 9.668], [3.084, 1.594, 12.422], [5.286, 8.304, 10.329], [1.855, 5.527, 10.94], [7.202, 4.192, 7.565], [10.064, 4.243, 6.176], [7.169, 6.578, 11.123], [3.446, 5.598, 11.228], [5.148, 2.332, 8.917], [7.341, 6.294, 5.966], [0.371, 0.977, 8.781], [4.14, 2.533, 11.622], [2.25, 0.038, 10.476], [2.702, 7.331, 5.642], [9.688, 4.899, 7.628], [8.979, 2.593, 8.601], [5.714, 4.137, 5.549], [1.027, 7.817, 11.833], [5.653, 2.079, 12.062], [8.421, 4.874, 9.893], [9.943, 1.676, 7.65], [3.725, 6.736, 12.375], [5.21, 1.019, 7.931], [1.518, 6.081, 14.407], [10.005, 0.819, 24.526], [10.293, 7.164, 20.287], [10.171, 2.061, 20.626], [1.256, 3.212, 22.51], [3.009, 4.629, 22.991], [1.256, 1.966, 24.098], [8.262, 7.211, 24.101], [2.93, 5.457, 18.454], [6.508, 4.63, 22.99], [8.312, 3.14, 20.411], [3.246, 0.641, 17.19], [9.997, 0.673, 19.207], [8.843, 0.944, 14.444], [3.192, 0.566, 19.334], [4.421, 9.259, 18.435], [8.267, 8.46, 22.518], [5.954, 2.132, 17.256], [1.258, 5.74, 22.71], [10.009, 9.875, 23.004], [1.26, 8.461, 22.517], [1.348, 3.196, 20.325], [10.025, 9.739, 20.894], [10.012, 8.507, 24.48], [3.007, 8.509, 24.474], [8.257, 1.964, 24.096], [3.006, 3.262, 24.466], [3.495, 6.992, 17.012], [2.376, 2.546, 16.894], [10.006, 3.26, 24.471], [4.757, 0.491, 22.707], [8.867, 9.342, 18.598], [1.599, 8.921, 16.31], [6.66, 9.177, 20.533], [3.877, 8.037, 14.668], [8.493, 8.339, 20.372], [3.258, 5.966, 15.24], [4.759, 5.744, 22.702], [8.707, 4.096, 18.644], [6.505, 3.26, 24.462], [2.922, 4.501, 20.914], [3.006, 9.877, 23.0], [3.534, 9.079, 16.568], [3.012, 6.066, 24.519], [6.502, 3.963, 20.83], [8.26, 0.487, 22.711], [9.874, 4.563, 20.862], [1.016, 9.642, 18.807], [2.858, 1.926, 20.769], [3.007, 0.821, 24.522], [10.276, 6.63, 17.468], [1.255, 0.489, 22.713], [4.755, 3.217, 22.507], [6.507, 9.878, 22.999], [8.016, 1.318, 19.705], [6.509, 6.067, 24.518], [9.061, 8.498, 15.818], [8.263, 3.212, 22.509], [8.26, 5.74, 22.707], [10.374, 8.587, 17.248], [4.579, 3.369, 20.283], [4.756, 1.967, 24.092], [4.76, 7.213, 24.097], [10.008, 6.065, 24.523], [10.009, 4.627, 22.995], [5.001, 1.392, 19.63], [1.259, 7.212, 24.102], [3.67, 2.444, 15.336], [6.51, 8.509, 24.471], [2.99, 9.631, 20.818], [4.758, 8.466, 22.515], [6.505, 0.82, 24.52], [1.323, 8.452, 20.425], [9.199, 1.242, 17.317], [3.916, 4.14, 11.783], [9.837, 6.281, 14.691], [9.523, 8.523, 13.26], [3.295, 3.308, 18.594], [6.869, 4.768, 14.63], [9.659, 5.63, 19.077], [7.363, 5.874, 15.895], [9.947, 9.805, 10.945], [1.27, 1.743, 18.652], [1.017, 4.736, 18.914], [9.44, 2.162, 15.678], [8.006, 6.629, 19.471], [6.565, 0.132, 18.436], [6.523, 2.764, 14.673], [0.768, 2.315, 15.706], [4.838, 7.598, 20.193], [5.558, 10.27, 15.674], [7.713, 9.483, 14.322], [2.556, 7.126, 19.63], [3.647, 9.504, 12.465], [8.893, 3.89, 15.219], [2.617, 4.596, 16.546], [5.333, 1.715, 15.643]]}, "run_times": ["melt and quench of 2 cells with the learned potential PET-MAD, 64 runs (168 atoms): 2,417 to 5,120 s each on 4 vCPUs (AMD EPYC, Intel Xeon).", "r²SCAN relaxation, 127 runs (168 atoms): 125 to 1,059 s each on 16 vCPUs (AMD EPYC, Intel Xeon).", "HSE06 single point, 4 runs (168 atoms): 414 to 1,059 s each on 16 vCPUs (AMD EPYC, Intel Xeon)."]}